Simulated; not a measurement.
{"formula": "Fr2Tl3F5", "space_group": "C2/m", "property": "band gap", "method": {"name": "HSE06, without phonons or spin–orbit coupling, but for the values that name the coupling", "program": "dft", "known_error": "In our tests on ten halides of Tl or Pb, HSE06 without spin–orbit coupling missed the measured gap by 0.3 eV on average, either way."}, "notes": ["The change that spin–orbit coupling makes to the gap is from HSE06 made self-consistent with it.", "In our tests on five halides of Tl or Pb, HSE06's gap with the coupling was 0.4 to 1.0 eV narrower than the measured one.", "Coordinates of k are in the reciprocal axes of the conventional cell.", "The remaining notes are on the crystal's structure and ground state.", "Nearly all the compounds of Fr from which the hull is built are copies of like elements' compounds, so a missing competing phase is likelier than usual."], "structure": {"cell": {"a": 14.37, "b": 4.094, "c": 10.365, "beta": 125.42}, "sites": [["Fr", "4i", 0.1737, 0, 0.7674], ["Tl", "2a", 0, 0, 0], ["Tl", "4i", 0.3873, 0, 0.6287], ["F", "2d", 0, 0.5, 0.5], ["F", "4i", 0.1951, 0, 0.3009], ["F", "4i", 0.4135, 0, 0.0925]], "relaxed_in": "r²SCAN", "starting_structure": "a guess, made by putting other elements into another crystal's structure, with its cell estimated from like compounds, by learned potentials and a fit to DFT's volumes"}, "values": {"band_gap_eV": 3.69, "gap_type": "direct", "valence_top_at": "zone-boundary point k = (0.5, 0.5, 0)", "conduction_bottom_at": "zone-boundary point k = (0.5, 0.5, 0)", "least_direct_gap_eV": 3.69, "band_gap_with_spin_orbit_eV": 3.53, "least_direct_gap_with_spin_orbit_eV": 3.53}, "ground_state": {"method": "r²SCAN", "program": "dft", "energy_above_hull_meV_per_atom": 43, "band_gap_eV": 3.05, "band_gap_with_spin_orbit_eV": 2.89, "magnetic_order": "none"}, "run_times": {"this_property": ["HSE06 single point with band energies, 2 runs (10 atoms, 24 k-points, bands at 1 k-point): 8 to 21 s each on 16 vCPUs (Intel Xeon).", "HSE06+SOC single point with band energies (10 atoms, 24 k-points, bands at 1 k-point): 7.4 min on 32 vCPUs (Intel Xeon).", "Together these used 4.1 vCPU-hours."]}}